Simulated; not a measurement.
{"formula": "Ti2PdCu", "space_group": "I4/mmm", "property": "plasma frequency and Fermi velocity", "method": {"name": "r²SCAN", "program": "The DFT code and BoltzTraP2 26.3.1", "known_error": "In our tests on 28 metals, its plasma frequencies missed the measured ones by 13% in the median and were mostly too high, most of all in the magnets Fe and FeSn, at 1.7 and 2.6 times the measured."}, "notes": ["BoltzTraP2 interpolated the bands from 2754 irreducible k-points. The sums over the Fermi surface are at 300 K, without spin–orbit coupling. The plasma frequency is Drude's, unscreened. All electrons are taken to have one mean free path λ, which isn't calculated. Correlations that make electrons heavier are left out.", "These are the figures of the magnetic order that is given, and can change much with that order.", "The remaining notes are on the crystal's structure and ground state.", "r²SCAN can give a metal moments that are too large, or that the real one lacks, and can choose the wrong order."], "structure": {"cell": {"a": 3.887, "c": 7.832}, "sites": [["Ti", "4d", 0, 0.5, 0.25], ["Pd", "2a", 0, 0, 0], ["Cu", "2b", 0, 0, 0.5]], "relaxed_in": "r²SCAN", "starting_structure": "a calculated one from the Alexandria database"}, "values": {"plasma_frequency_eV": 5.12, "rms_fermi_velocity_1e5_m_per_s": 4.49, "resistivity_times_mean_free_path_1e-16_ohm_m2": 8.7, "lowest_plasma_frequency_eV": 5.07, "highest_plasma_frequency_eV": 5.23, "resistivity_times_mean_free_path_along_best_axis_1e-16_ohm_m2": 8.61, "resistivity_times_mean_free_path_along_worst_axis_1e-16_ohm_m2": 8.89}, "ground_state": {"method": "r²SCAN", "program": "dft", "energy_above_hull_meV_per_atom": 80, "magnetic_order": "antiferromagnetic"}, "notes_on_the_results": {"notes": ["The plasma frequency is 5.07 eV in the ab plane and 5.23 along c, with a root mean square of 5.12. On their own k-mesh, these sums have 0.74 states per eV and atom at the Fermi level.", "The resistivity times λ is 8.61 × 10⁻¹⁶ Ω m² in the ab plane and 8.89 along c, with a harmonic mean of 8.70."]}, "run_times": {"this_property": ["r²SCAN single point with band energies, 14 runs (8 atoms, 1,728 k-points, spin-polarised): from 18 s (bands at 320 k-points) to 63 s (bands at 550 k-points) on 16 vCPUs, summing to 9.0 min.", "BoltzTraP2, band interpolation and Boltzmann transport, 5 runs (8 atoms, 16 bands): from 7 s (175 irreducible k-points) to 78 s (2,754 irreducible k-points) on 4 vCPUs (AMD EPYC), summing to 2.0 min.", "Together these used 2.5 vCPU-hours."]}}